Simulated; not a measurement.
{"formula": "In2Si2O7", "space_group": "Fd-3m", "property": "effective masses", "method": {"name": "r²SCAN without spin–orbit coupling or phonons, as the bare bands' conductivity masses, averaged over each edge's carriers at 300 K", "program": "The DFT code and BoltzTraP2 26.3.1"}, "notes": ["The distance to the next band is the least at one k-point, among the states within 0.1 eV of the edge.", "The remaining notes are on the crystal's structure and ground state.", "A real form can lie above another if it is made at high pressure or temperature. DFT can also misrank two forms, as r²SCAN puts rutile above anatase, and hcp Co above bcc.", "The gap in r²SCAN is typically 20 to 30% too narrow, by our tests."], "caution": "Some of these results are doubtful; see the notes after them.", "values": {"electron_mass_mₑ": 0.31, "electron_density_of_states_mass_mₑ": 0.31, "effective_density_of_conduction_states_at_300_K_per_cm3": 4.3e+18, "conduction_bottom_at": "Γ", "distance_to_the_next_conduction_band_eV": 2.86, "hole_mass_mₑ": 3.3, "hole_density_of_states_mass_mₑ": 11, "effective_density_of_valence_states_at_300_K_per_cm3": 9.2e+20, "valence_top_at": "X", "distance_to_the_next_valence_band_eV": 0.0}, "structure": {"origin_choice": 2, "cell": {"a": 9.432}, "sites": [["In", "16c", 0, 0, 0], ["Si", "16d", 0.5, 0.5, 0.5], ["O", "8a", 0.125, 0.125, 0.125], ["O", "48f", 0.4289, 0.125, 0.125]], "relaxed_in": "r²SCAN", "starting_structure": "a measured one from the Crystallography Open Database"}, "ground_state": {"method": "r²SCAN", "program": "dft", "energy_above_hull_meV_per_atom": 113, "magnetic_order": "none"}, "notes_on_the_results": {"notes": ["Two bands meet at the valence top.", "The remaining notes are on the crystal's structure and ground state.", "The crystal lies 113 meV per atom above another structure of this formula, a measured one (COD 8101227) in space group C2/m."], "on_the_method": {"known_error": "We have no test on bands as narrow as its holes', whose masses depend strongly on the functional, and whose real carriers often hop as small polarons, while in our tests the electrons' masses of 12 semiconductors were 8% off HSE06's."}}, "run_times": {"this_property": ["r²SCAN single point with band energies, 3 runs (22 atoms, 4×4×4 k-mesh): from 4 s (bands at 1 k-point) to 8 s (bands at 44 k-points) on 4 vCPUs (AMD EPYC), summing to 17 s.", "r²SCAN single point with band energies, 4 runs (22 atoms, 4×4×4 k-mesh): from 5 s (bands at 93 k-points) to 22 s (bands at 320 k-points) on 16 vCPUs (AMD EPYC), summing to 46 s.", "BoltzTraP2, band interpolation and Boltzmann transport (22 atoms, 4 bands, 208 irreducible k-points): 6 s on 4 vCPUs (AMD EPYC).", "Together these used 14 vCPU-minutes."]}}